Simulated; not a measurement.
{"formula": "SrRuRhP2", "space_group": "I-4m2", "property": "Bader charges", "method": {"name": "r²SCAN, with Bader's analysis of the density", "program": "our DFT code", "known_error": "In our tests on over 100 crystals, our DFT code's and VASP's mean charges of an element differed by 0.01 e in the median, and by about 0.3 e at most, in perchlorates, where our DFT code's match a calculation with all the electrons."}, "notes": ["A Bader charge is not an oxidation state: in a salt it's usually smaller, and in an alloy it also counts how the atoms share the space.", "Our own script averages the atoms' charges, and gives any maximum of the density on a bond between two like atoms of a non-metal or metalloid to those atoms.", "Electrons between the atoms, as in an electride, count as an atom's unless the density has a maximum there."], "structure": {"cell": {"a": 3.965, "c": 11.81}, "sites": [["Sr", "2a", 0, 0, 0], ["Ru", "2c", 0, 0.5, 0.25], ["Rh", "2d", 0, 0.5, 0.75], ["P", "4e", 0, 0, 0.3528]], "relaxed_in": "r²SCAN", "starting_structure": "a calculated one from the Open Quantum Materials Database"}, "values": {"mean_charges_e": {"Sr": 1.46, "Ru": -0.09, "Rh": -0.29, "P": -0.54}, "mean_basin_volumes_Å3": {"Sr": 18.8, "Ru": 17.0, "Rh": 17.1, "P": 20.0}}, "ground_state": {"method": "r²SCAN", "program": "our DFT code", "energy_above_hull_meV_per_atom": 0, "magnetic_order": "none"}, "run_times": {"this_property": ["Our DFT code, r²SCAN single point with Bader charges (5 atoms, 972 k-points): 26 s on 4 vCPUs (AMD EPYC)."]}}